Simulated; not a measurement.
{"formula": "NiPdF6", "space_group": "R-3", "property": "barrier to an ion's migration", "of": {"ion": "F", "charge": -1, "mechanism": "vacancy", "path": "the easiest that leads in all three directions"}, "method": {"name": "r²SCAN+U (U = 2.4 eV on Ni) in a supercell, on paths from nudged elastic bands in the learned potential PET-OMat", "program": "The DFT code, with UPET 0.3.1 and ASE 3.30 for the paths", "known_error": "For halide vacancies in seven simple salts in our tests, plain r²SCAN missed measured barriers by about 0.15 eV on average, and made the fluorides' too low; the highest of those barriers is about 1.0 eV; none of those tests was on a magnet."}, "notes": ["The barrier is the least energy, above the lowest form of one isolated vacancy, at which the hops that were found join into one network in three directions. The energy to make the vacancy, its binding to other defects, and zero-point motion are left out.", "The supercell has 64 atoms and repeats every 9.8 Å, with the crystal's lattice held. The vacancy is made by removing F⁻, against a uniform background charge, so no polaron goes with it.", "The potential's own figures and the size corrections come from structures that the learned potential PET-OMat relaxed and DFT didn't. The potential was trained on PBE, and has no notion of charge.", "Each energy has its own size correction, for the strain between the defect and its periodic copies, which the potential finds in a cell of 256 atoms.", "The limiting hop is that of DFT's path, and needn't be the one that sets the potential's own barrier.", "The search follows a limited number of forms and hops, and can miss a lower path.", "Fixed settings of the search for hops, unless a run says otherwise: BFGS relaxes the defect's forms to 0.015 eV/Å or for 150 steps, whichever comes first. Each hop is first relaxed halfway along, in up to 5 of the roomiest ways past the atoms in between. Only hops that may bear on a barrier, and a few more, get a band, by one of those ways. Another way gets one only if its middle lies below that band's top, so a lower way can be missed. A band starts with 5 to 9 images between its ends, and has springs of 1 eV/Å² and the improved tangent. FIRE moves it to 0.3 eV/Å or for 25 steps, and then, with its top image climbing and looser limits for the others, to 0.04 eV/Å or for 80 steps. A band that passes a resting place is split there. A top image that hasn't settled is then moved on its own, by BFGS. A hop is given up if its ends relax to other places, if over 0.12 eV/Å is left on its top image, or if an atom jumps over 2.2 Å between images. In a larger cell BFGS relaxes each form and saddle to 0.01 eV/Å or for 110 steps, with a saddle kept from moving along its unstable mode, or along its band if none is found. It counts as lost there if its fastest atom's distance to one of its 4 nearest neighbours changes by over 0.3 Å. Any band still running 120 minutes into the search is stopped, and so is any relaxation at 180 minutes.", "Fixed settings of the denser bands in PET-OMat: up to 12 hops that still have no saddle, and may decide the easiest path or the barrier that was asked for, get such bands from two starts, and keep the lower. Those have 7 to 35 images between their ends, whatever number the run has set, and springs of 5 eV/Å². FIRE moves them whole for up to 250 steps, and only then do their top images climb, by BFGS. They are given up 220 minutes into the search, and in this potential the search's other two limits on time are 180 minutes longer than usual.", "Fixed settings of DFT's correction of a hop: it takes up to 10 quasi-Newton steps, which start from the potential's force constants and move no atom over 0.2 Å. They end once the next is predicted to change the energy by under 0.02 eV, or 0.06 after the last that is allowed, and that change is added. A saddle whose first forces reach 0.15 eV/Å (rms) is also tested by a step off it, if any step is left.", "The remaining notes are on the crystal's structure and ground state.", "In our tests on five chlorides and bromides, the gap in r²SCAN with a U was up to 1.5 eV too narrow. We have tested no fluoride, whose gap may be several eV too narrow.", "r²SCAN+U can choose the wrong magnetic order, or give one to a crystal that really has none."], "caution": "Some of these results are doubtful; see the notes after them.", "structure": {"cell": {"a": 4.897, "c": 13.543}, "sites": [["Ni", "3a", 0, 0, 0], ["Pd", "3b", 0, 0, 0.5], ["F", "18f", -0.0077, 0.3449, 0.751]], "relaxed_in": "r²SCAN+U (U = 2.4 eV on Ni)", "starting_structure": "a calculated one from the Materials Cloud three-dimensional crystals database, as copied in the data set Massive Atomic Diversity"}, "values": {"barrier_in_all_three_directions_eV": 1.37, "hops_calculated_in_DFT": [{"between": "two F sites", "length_Å": 2.8, "direction": "along ⟨2 0 −1⟩", "saddle_above_the_lowest_form_eV": 1.37}, {"between": "two F sites", "length_Å": 2.82, "saddle_above_the_lowest_form_eV": 1.4}], "neighbours_of_the_moving_ion": {"at_the_limiting_saddle": "1 Ni at 1.90 Å and 2 Pd at 2.57 to 2.82 Å", "nearest_other_atom_there": "F at 2.47 Å", "nearest_Ni_there_had_they_not_moved": "1.72 Å", "nearest_Ni_when_it_is_on_its_lattice_site": "1 at 1.99 Å"}, "size_correction_in_the_barrier_eV": -0.06, "by_the_learned_potential_alone": {"barrier_in_all_three_directions_eV": 1.29, "energies_along_the_limiting_hop_without_size_correction_eV": [0.0, 0.16, 0.45, 0.95, 1.37, 0.32, 0.0], "limiting_hop_bows_by_Å": 0.4}}, "ground_state": {"method": "r²SCAN+U", "program": "dft", "energy_above_hull_meV_per_atom": 0, "magnetic_order": "ferromagnetic"}, "notes_on_the_results": {"notes": ["The path also needs 1 other kind of hop, with a lower saddle, which this calculation left to the potential.", "The supercell's net moment is 16.0 μB with the vacancy at rest, and 16.0 at the saddle. Each was started from one pattern of spins, and other states of the spins or orbitals, which weren't searched, could shift the barrier.", "On the potential's vacancy and saddle, r²SCAN+U found forces of 0.27 eV/Å (rms). Relaxing them in r²SCAN+U moved atoms by up to 0.08 Å. That took 1 step for the vacancy and 2 steps for the saddle.", "Of 11 candidate hops, the potential has a finished band for 8. With no correction for the cell's size, it has the limiting hop's top at 1.37 eV. The lowest hops that this calculation left to the potential are one of 2.71 Å along ⟨1 −1 0⟩, with its top at 0.93 eV; one of 2.73 Å along ⟨201⟩, at 0.99 eV; one of 2.81 Å along ⟨1 −1 0⟩, at 1.08 eV. Those with no finished band include one of 3.99 Å, whose roughly relaxed middle lies at 2.50 eV.", "The easiest path, which crosses the crystal in the ab plane, takes 1.06 eV without a size correction, by a calculation that rests partly on structures which only the potential relaxed.", "To the potential this lattice is squeezed, with a mean pressure of 3.1 GPa, which can shift its own values. PET-OMat learned the oxides and fluorides of Ni with a Hubbard U. PET-OMat takes no spins as input, and learned mostly from parallel ones.", "In the supercell the potential has 1.08 eV for the saddle that limits its own easiest path, and on the same structures, with no atom moved, a second potential, MACE-MPA-0, has 0.99 eV."]}, "run_times": {"this_property": ["The learned potential PET-OMat, relaxations and nudged elastic bands for a vacancy's hops, then single points of the smaller cell in MACE-MPA-0 (63 atoms, at least 8 paths, minima and saddles relaxed again with 255 atoms): 11 min on 16 vCPUs (Intel Xeon).", "The learned potential PET-OMat, finite-difference Hessian to precondition DFT's steps, 3 runs (63 atoms): 36 to 41 s each on 4 vCPUs (AMD EPYC), summing to 1.9 min.", "r²SCAN+U single point (63 atoms, 1 k-point, spin-polarised, charged cell): 57 s on 4 vCPUs (AMD EPYC).", "r²SCAN+U single point, 9 runs (63 atoms, 1 k-point, spin-polarised, charged cell): 31 to 48 s each on 4 vCPUs (AMD EPYC), summing to 6.4 min.", "Together these used 3.4 vCPU-hours."]}}